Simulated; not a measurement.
{"series": "cyclo[C(CH3)(SiH)CHCHCHCH]*, on the clean faces of conductors", "what_changes": "the face", "about": "These values are gathered from the members' own records, and the series may have further members that aren't given here. A pair of members is compared in the methods that have both. The methods disagree on it if two put it in opposite orders, each by more than any stated margin, and it's otherwise too close to tell if one is within that margin. Signs are counted likewise. A percentage is null where the mean size is within the margin. Agreement between methods doesn't show that they're right.", "quantities": [{"quantity": "the energy of 6 CH4(g) + SiH4(g) → cyclo[C(CH3)(SiH)CHCHCHCH]* + 10 H2(g), in eV", "methods_and_checks": ["Plane-wave PAW DFT. rev-vdW-DF2 made the structures and vibrations, from starts that learned potentials proposed, and r²SCAN+rVV10, optB88-vdW and RPBE are single points on those structures. optB88-vdW is close kin to rev-vdW-DF2, so their agreement shows little, and RPBE has no dispersion, so it binds large fragments too weakly. A star marks what is adsorbed. Each fragment is alone in its cell on a clean face, where a film that grows is crowded and rough. Energies are electronic, with no zero-point energy unless they say so. Against 9 binding energies of H, O and small molecules on Ru, Rh and Ir, derived from measurements, the mean absolute error was 0.33 eV (29% of the mean size) in rev-vdW-DF2, 0.49 (43%) in r²SCAN+rVV10, 0.33 (29%) in optB88-vdW and 0.29 (25%) in RPBE. In rev-vdW-DF2, all of them were too strong. RPBE's error is mostly that of NH₃ and two alkanes, which it binds too weakly or not at all. In rev-vdW-DF2, 7 differences between them of over 0.2 eV (0.61 on average) were 25% off, and 100% had the right sign. So rev-vdW-DF2 missed our pass mark (0.2 eV and 25%, with differences under 50% off and 85% right in sign). Trends between faces are barely tested. No measured case had a halogen, a precursor or a large ligand, or was on Mo or a compound."], "members": [{"member": "HfSi(210)", "rev-vdW-DF2": 5.21, "r²SCAN+rVV10": 6.06, "optB88-vdW": 5.24, "RPBE": 7.26}, {"member": "PtSi(011)", "rev-vdW-DF2": 4.69, "r²SCAN+rVV10": 5.29, "optB88-vdW": 4.79, "RPBE": 6.92}, {"member": "ScSi(010)", "rev-vdW-DF2": 5.04, "r²SCAN+rVV10": 5.91, "optB88-vdW": 4.99, "RPBE": 7.09}, {"member": "ZrSi₂(021)", "rev-vdW-DF2": 5.25, "r²SCAN+rVV10": 5.97, "optB88-vdW": 5.36, "RPBE": 7.42}], "agreement": {"margin": 0.05, "all methods but RPBE": {"on_each_member's_sign": {"agree": 4, "disagree": 0}, "on_each_pair's_order": {"agree": 5, "disagree": 1}}, "all methods": {"on_each_member's_sign": {"agree": 4, "disagree": 0}, "on_each_pair's_order": {"agree": 5, "disagree": 1}}, "r²SCAN+rVV10 against rev-vdW-DF2": {"on_each_member's_sign": {"agree": 4, "disagree": 0}, "on_each_pair's_order": {"agree": 5, "disagree": 0, "too_close_to_tell": 1}, "mean_difference": 0.76, "mean_absolute_difference_as_percent_of_the_mean_size": 15.1, "mean_absolute_difference_in_changes_between_members_as_percent_of_their_mean_size": 50.8}, "optB88-vdW against rev-vdW-DF2": {"on_each_member's_sign": {"agree": 4, "disagree": 0}, "on_each_pair's_order": {"agree": 5, "disagree": 0, "too_close_to_tell": 1}, "mean_difference": 0.0475, "mean_absolute_difference_as_percent_of_the_mean_size": 1.4, "mean_absolute_difference_in_changes_between_members_as_percent_of_their_mean_size": 29.7}, "RPBE against rev-vdW-DF2": {"on_each_member's_sign": {"agree": 4, "disagree": 0}, "on_each_pair's_order": {"agree": 5, "disagree": 0, "too_close_to_tell": 1}, "mean_difference": 2.12, "mean_absolute_difference_as_percent_of_the_mean_size": 42.1, "mean_absolute_difference_in_changes_between_members_as_percent_of_their_mean_size": 35.7}}}]}